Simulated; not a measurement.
{"material": "amorphous Ge₀.₇Sm₀.₃O₁.₈₅ on GaN", "family": "amorphous insulators on GaN and silicon carbide", "design": {"channel": "GaN", "host": "Ge", "guest": "Sm", "share": 0.3, "nitrogen": 0}, "what": "one periodic stack of amorphous Ge₀.₇Sm₀.₃O₁.₈₅ and GaN(0001), with two interfaces", "formula": "Ga120Sm12Ge28H18N120O83", "method": "Quenched from the melt with the learned potential PET-MAD, and partly relaxed in r²SCAN (our DFT code) with the channel's inner planes held. The barriers use this stack's line-up, HSE06 edges for the channel, and dielectric-dependent PBE0 edges for the vibrating glass. The channel is two mirrored halves, whose backs are capped with hydrogen and face each other across a gap.", "check_against_measurements": {"summary": "Barriers for holes were compared with 18 photoemission values from three groups, mostly of simple oxides on GaN. A change of insulator within one group's values was 0.63 eV off, against 1.03 eV for predicting no change, but among the metal oxides alone it was hardly better than predicting no change. Barriers for electrons failed the same check (1.6 eV off, no better than no change), and oxynitrides, the interface's own dipole and the other properties are unchecked.", "properties": {"barrier for holes": {"bar": "missed, with an error in a change of 0.63 eV, where 0.5 was allowed and predicting no change gives 1.03", "least_change_taken_as_resolved": "0.65 eV"}}, "failed": {"barrier for electrons": "an error in a change of 1.63 eV, against a bar of 0.50 and 1.60 for predicting no change"}}, "known_limit": "Against 12 measured cases on GaN and SiC, ten of this method's conduction edges were within about 0.8 eV, as often high as low. MgO's was about 3 eV too low, and that of an oxide of Al and Ti 1.5 eV too high. So a change in the barrier for electrons between insulators was no better than predicting none. Where our DFT code holds a lanthanide's 4f shell in the core, it uses pslibrary's PAW files with an added f projector. That projector was set by agreement with VASP, so a repeat in VASP isn't wholly independent.", "caveats": ["The learned potential treated Sm as Y. DFT has Sm with its 4f shell in the core, so the edges leave out any 4f levels.", "By our own rule, a cell is partly crystallised if its cations' strongest Bragg peak is over half a perfect crystal's. Glassy ones have 0.15 to 0.4 of it, and some lie between.", "The hybrid's gaps of these glasses can miss those of real films by about 2 eV either way. Silica's is 9.9 eV against a measured 8.9 (Afanas'ev and Stesmans, 2000), and MgO's barriers on GaN are 2.3 eV for holes and 0.1 for electrons, against a measured 1.2 and 2.8 (Supardan and colleagues, 2019)."], "quench_ps": 13.8, "partly_crystallised": false, "strongest_bragg_peak_of_the_cations": 0.211, "barriers_ev": {"electrons": 1.263, "holes": 1.474}, "r2scan_gap_at_one_k_point_ev": 2.243, "largest_force_left_ev_angstrom": 0.087, "structure_from_learned_potential": {"lattice_angstrom": [[9.567, 5.524, 0.0], [-9.567, 5.524, 0.0], [0.0, 0.0, 46.713]], "sites_fractional": [["Ga", 0.0028, 0.5125, 0.6034], ["Ga", 0.1693, 0.8413, 0.5993], ["Ga", 0.0032, 0.0046, 0.5999], ["Ga", 0.1712, 0.3362, 0.5991], ["Ga", 0.335, 0.6681, 0.5995], ["Ga", 0.3354, 0.1688, 0.6002], ["Ga", 0.5025, 0.5032, 0.6014], ["Ga", 0.6707, 0.8387, 0.5992], ["Ga", 0.5034, 0.0018, 0.5981], ["Ga", 0.6611, 0.3268, 0.6028], ["Ga", 0.8385, 0.6741, 0.6017], ["Ga", 0.8432, 0.1727, 0.6016], ["N", 0.1684, 0.671, 0.5872], ["N", 0.3389, 0.0055, 0.5863], ["N", 0.1699, 0.1694, 0.586], ["N", 0.336, 0.5019, 0.5864], ["N", 0.5021, 0.8351, 0.5858], ["N", 0.5033, 0.3365, 0.5871], ["N", 0.6687, 0.6694, 0.5878], ["N", 0.8357, 0.0054, 0.5862], ["N", 0.6737, 0.1684, 0.5873], ["N", 0.8298, 0.4991, 0.5891], ["N", 0.0017, 0.839, 0.5854], ["N", 0.0063, 0.345, 0.5881], ["Ga", 0.1662, 0.6665, 0.5453], ["Ga", 0.3337, 0.0008, 0.5447], ["Ga", 0.167, 0.1665, 0.5447], ["Ga", 0.334, 0.5001, 0.5449], ["Ga", 0.5003, 0.8334, 0.5445], ["Ga", 0.501, 0.3339, 0.5455], ["Ga", 0.6671, 0.6665, 0.5456], ["Ga", 0.8338, 0.0011, 0.5449], ["Ga", 0.6684, 0.1676, 0.5453], ["Ga", 0.8326, 0.4996, 0.5464], ["Ga", 0.9997, 0.834, 0.5446], ["Ga", 0.0008, 0.3356, 0.5457], ["N", 0.0, 0.5, 0.5313], ["N", 0.1667, 0.8333, 0.5313], ["N", 0.0, 0.0, 0.5313], ["N", 0.1667, 0.3333, 0.5313], ["N", 0.3333, 0.6667, 0.5313], ["N", 0.3333, 0.1667, 0.5313], ["N", 0.5, 0.5, 0.5313], ["N", 0.6667, 0.8333, 0.5313], ["N", 0.5, 0.0, 0.5313], ["N", 0.6667, 0.3333, 0.5313], ["N", 0.8333, 0.6667, 0.5313], ["N", 0.8333, 0.1667, 0.5313], ["Ga", 0.0, 0.5, 0.4894], ["Ga", 0.1667, 0.8333, 0.4894], ["Ga", 0.0, 0.0, 0.4894], ["Ga", 0.1667, 0.3333, 0.4894], ["Ga", 0.3333, 0.6667, 0.4894], ["Ga", 0.3333, 0.1667, 0.4894], ["Ga", 0.5, 0.5, 0.4894], ["Ga", 0.6667, 0.8333, 0.4894], ["Ga", 0.5, 0.0, 0.4894], ["Ga", 0.6667, 0.3333, 0.4894], ["Ga", 0.8333, 0.6667, 0.4894], ["Ga", 0.8333, 0.1667, 0.4894], ["N", 0.1667, 0.6667, 0.4757], ["N", 0.3333, 1.0, 0.4757], ["N", 0.1667, 0.1667, 0.4757], ["N", 0.3333, 0.5, 0.4757], ["N", 0.5, 0.8333, 0.4757], ["N", 0.5, 0.3333, 0.4757], ["N", 0.6667, 0.6667, 0.4757], ["N", 0.8333, 1.0, 0.4757], ["N", 0.6667, 0.1667, 0.4757], ["N", 0.8333, 0.5, 0.4757], ["N", 0.0, 0.8333, 0.4757], ["N", 1.0, 0.3333, 0.4757], ["Ga", 0.1667, 0.6667, 0.4338], ["Ga", 0.3333, 1.0, 0.4338], ["Ga", 0.1667, 0.1667, 0.4338], ["Ga", 0.3333, 0.5, 0.4338], ["Ga", 0.5, 0.8333, 0.4338], ["Ga", 0.5, 0.3333, 0.4338], ["Ga", 0.6667, 0.6667, 0.4338], ["Ga", 0.8333, 1.0, 0.4338], ["Ga", 0.6667, 0.1667, 0.4338], ["Ga", 0.8333, 0.5, 0.4338], ["Ga", 0.0, 0.8333, 0.4338], ["Ga", 1.0, 0.3333, 0.4338], ["N", 0.0, 0.5, 0.4201], ["N", 0.1667, 0.8333, 0.4201], ["N", 0.0, 0.0, 0.4201], ["N", 0.1667, 0.3333, 0.4201], ["N", 0.3333, 0.6667, 0.4201], ["N", 0.3333, 0.1667, 0.4201], ["N", 0.5, 0.5, 0.4201], ["N", 0.6667, 0.8333, 0.4201], ["N", 0.5, 0.0, 0.4201], ["N", 0.6667, 0.3333, 0.4201], ["N", 0.8333, 0.6667, 0.4201], ["N", 0.8333, 0.1667, 0.4201], ["Ga", 0.0, 0.5, 0.3782], ["Ga", 0.1667, 0.8333, 0.3782], ["Ga", 0.0, 0.0, 0.3782], ["Ga", 0.1667, 0.3333, 0.3782], ["Ga", 0.3333, 0.6667, 0.3782], ["Ga", 0.3333, 0.1667, 0.3782], ["Ga", 0.5, 0.5, 0.3782], ["Ga", 0.6667, 0.8333, 0.3782], ["Ga", 0.5, 0.0, 0.3782], ["Ga", 0.6667, 0.3333, 0.3782], ["Ga", 0.8333, 0.6667, 0.3782], ["Ga", 0.8333, 0.1667, 0.3782], ["N", 0.1667, 0.6667, 0.3645], ["N", 0.3333, 1.0, 0.3645], ["N", 0.1667, 0.1667, 0.3645], ["N", 0.3333, 0.5, 0.3645], ["N", 0.5, 0.8333, 0.3645], ["N", 0.5, 0.3333, 0.3645], ["N", 0.6667, 0.6667, 0.3645], ["N", 0.8333, 1.0, 0.3645], ["N", 0.6667, 0.1667, 0.3645], ["N", 0.8333, 0.5, 0.3645], ["N", 0.0, 0.8333, 0.3645], ["N", 1.0, 0.3333, 0.3645], ["H", 0.3333, 1.0, 0.3427], ["H", 0.1667, 0.1667, 0.3427], ["H", 0.3333, 0.5, 0.3427], ["H", 0.5, 0.8333, 0.3427], ["H", 0.6667, 0.6667, 0.3427], ["H", 0.6667, 0.1667, 0.3427], ["H", 0.8333, 0.5, 0.3427], ["H", 0.0, 0.8333, 0.3427], ["H", 1.0, 0.3333, 0.3427], ["Ga", 0.0084, 0.5042, 0.0027], ["Ga", 0.1705, 0.8329, 0.0002], ["Ga", 0.0022, 0.9967, 0.9996], ["Ga", 0.1691, 0.3349, 0.9995], ["Ga", 0.3422, 0.6711, 0.0012], ["Ga", 0.3302, 0.1636, 0.999], ["Ga", 0.5003, 0.4991, 0.9981], ["Ga", 0.6668, 0.8352, 0.9994], ["Ga", 0.5021, 0.9994, 0.0001], ["Ga", 0.6701, 0.3319, 0.9984], ["Ga", 0.8343, 0.6666, 0.0057], ["Ga", 0.8351, 0.1646, 0.001], ["N", 0.1737, 0.6694, 0.0146], ["N", 0.3343, 0.0006, 0.0135], ["N", 0.1644, 0.1659, 0.0137], ["N", 0.3365, 0.4999, 0.0136], ["N", 0.5048, 0.8357, 0.0154], ["N", 0.502, 0.3315, 0.0118], ["N", 0.6672, 0.667, 0.0132], ["N", 0.8368, 0.999, 0.0133], ["N", 0.6695, 0.1676, 0.0138], ["N", 0.836, 0.5005, 0.0139], ["N", 0.0019, 0.8322, 0.0145], ["N", 0.0024, 0.3324, 0.0144], ["Ga", 0.1683, 0.6677, 0.056], ["Ga", 0.3339, 0.0005, 0.0552], ["Ga", 0.1665, 0.1669, 0.0553], ["Ga", 0.3337, 0.4998, 0.0553], ["Ga", 0.5007, 0.834, 0.0561], ["Ga", 0.5002, 0.3328, 0.0544], ["Ga", 0.665, 0.6668, 0.0557], ["Ga", 0.8338, 0.9998, 0.0553], ["Ga", 0.6668, 0.1666, 0.0554], ["Ga", 0.8331, 0.4985, 0.0562], ["Ga", 0.0016, 0.8346, 0.0563], ["Ga", 0.0007, 0.3324, 0.0558], ["N", 0.0, 0.5, 0.0693], ["N", 0.1667, 0.8333, 0.0693], ["N", 0.0, 0.0, 0.0693], ["N", 0.1667, 0.3333, 0.0693], ["N", 0.3333, 0.6667, 0.0693], ["N", 0.3333, 0.1667, 0.0693], ["N", 0.5, 0.5, 0.0693], ["N", 0.6667, 0.8333, 0.0693], ["N", 0.5, 0.0, 0.0693], ["N", 0.6667, 0.3333, 0.0693], ["N", 0.8333, 0.6667, 0.0693], ["N", 0.8333, 0.1667, 0.0693], ["Ga", 0.0, 0.5, 0.1112], ["Ga", 0.1667, 0.8333, 0.1112], ["Ga", 0.0, 0.0, 0.1112], ["Ga", 0.1667, 0.3333, 0.1112], ["Ga", 0.3333, 0.6667, 0.1112], ["Ga", 0.3333, 0.1667, 0.1112], ["Ga", 0.5, 0.5, 0.1112], ["Ga", 0.6667, 0.8333, 0.1112], ["Ga", 0.5, 0.0, 0.1112], ["Ga", 0.6667, 0.3333, 0.1112], ["Ga", 0.8333, 0.6667, 0.1112], ["Ga", 0.8333, 0.1667, 0.1112], ["N", 0.1667, 0.6667, 0.1249], ["N", 0.3333, 1.0, 0.1249], ["N", 0.1667, 0.1667, 0.1249], ["N", 0.3333, 0.5, 0.1249], ["N", 0.5, 0.8333, 0.1249], ["N", 0.5, 0.3333, 0.1249], ["N", 0.6667, 0.6667, 0.1249], ["N", 0.8333, 1.0, 0.1249], ["N", 0.6667, 0.1667, 0.1249], ["N", 0.8333, 0.5, 0.1249], ["N", 0.0, 0.8333, 0.1249], ["N", 1.0, 0.3333, 0.1249], ["Ga", 0.1667, 0.6667, 0.1668], ["Ga", 0.3333, 1.0, 0.1668], ["Ga", 0.1667, 0.1667, 0.1668], ["Ga", 0.3333, 0.5, 0.1668], ["Ga", 0.5, 0.8333, 0.1668], ["Ga", 0.5, 0.3333, 0.1668], ["Ga", 0.6667, 0.6667, 0.1668], ["Ga", 0.8333, 1.0, 0.1668], ["Ga", 0.6667, 0.1667, 0.1668], ["Ga", 0.8333, 0.5, 0.1668], ["Ga", 0.0, 0.8333, 0.1668], ["Ga", 1.0, 0.3333, 0.1668], ["N", 0.0, 0.5, 0.1805], ["N", 0.1667, 0.8333, 0.1805], ["N", 0.0, 0.0, 0.1805], ["N", 0.1667, 0.3333, 0.1805], ["N", 0.3333, 0.6667, 0.1805], ["N", 0.3333, 0.1667, 0.1805], ["N", 0.5, 0.5, 0.1805], ["N", 0.6667, 0.8333, 0.1805], ["N", 0.5, 0.0, 0.1805], ["N", 0.6667, 0.3333, 0.1805], ["N", 0.8333, 0.6667, 0.1805], ["N", 0.8333, 0.1667, 0.1805], ["Ga", 0.0, 0.5, 0.2224], ["Ga", 0.1667, 0.8333, 0.2224], ["Ga", 0.0, 0.0, 0.2224], ["Ga", 0.1667, 0.3333, 0.2224], ["Ga", 0.3333, 0.6667, 0.2224], ["Ga", 0.3333, 0.1667, 0.2224], ["Ga", 0.5, 0.5, 0.2224], ["Ga", 0.6667, 0.8333, 0.2224], ["Ga", 0.5, 0.0, 0.2224], ["Ga", 0.6667, 0.3333, 0.2224], ["Ga", 0.8333, 0.6667, 0.2224], ["Ga", 0.8333, 0.1667, 0.2224], ["N", 0.1667, 0.6667, 0.2361], ["N", 0.3333, 1.0, 0.2361], ["N", 0.1667, 0.1667, 0.2361], ["N", 0.3333, 0.5, 0.2361], ["N", 0.5, 0.8333, 0.2361], ["N", 0.5, 0.3333, 0.2361], ["N", 0.6667, 0.6667, 0.2361], ["N", 0.8333, 1.0, 0.2361], ["N", 0.6667, 0.1667, 0.2361], ["N", 0.8333, 0.5, 0.2361], ["N", 0.0, 0.8333, 0.2361], ["N", 1.0, 0.3333, 0.2361], ["H", 0.3333, 1.0, 0.2579], ["H", 0.1667, 0.1667, 0.2579], ["H", 0.3333, 0.5, 0.2579], ["H", 0.5, 0.8333, 0.2579], ["H", 0.6667, 0.6667, 0.2579], ["H", 0.6667, 0.1667, 0.2579], ["H", 0.8333, 0.5, 0.2579], ["H", 0.0, 0.8333, 0.2579], ["H", 1.0, 0.3333, 0.2579], ["O", 0.9698, 0.4756, 0.7234], ["Ge", 0.0415, 0.8514, 0.9406], ["O", 0.3382, 0.8006, 0.9206], ["Sm", 0.6716, 0.9117, 0.8693], ["O", 0.3683, 0.687, 0.9624], ["O", 0.0157, 0.0964, 0.6889], ["O", 0.3913, 0.0706, 0.8196], ["O", 0.3978, 0.0503, 0.6865], ["O", 0.0175, 0.4869, 0.9638], ["O", 0.9645, 0.8746, 0.8191], ["Ge", 0.0395, 0.7249, 0.6575], ["O", 0.4483, 0.8756, 0.8011], ["O", 0.1036, 0.8975, 0.9062], ["O", 0.176, 0.746, 0.6851], ["O", 0.8926, 0.3791, 0.8573], ["O", 0.1869, 0.3169, 0.6398], ["Sm", 0.8425, 0.8752, 0.6698], ["O", 0.1654, 0.8627, 0.6374], ["O", 0.6654, 0.8532, 0.6393], ["O", 0.7191, 0.1335, 0.7839], ["O", 0.3281, 0.8605, 0.7391], ["Ge", 0.095, 0.6794, 0.7953], ["Sm", 0.2544, 0.2734, 0.8725], ["O", 0.661, 0.8553, 0.9608], ["Ge", 0.8644, 0.341, 0.9497], ["O", 0.4659, 0.3045, 0.8596], ["Sm", 0.0698, 0.8528, 0.8616], ["Ge", 0.4334, 0.9478, 0.8349], ["Ge", 0.3795, 0.4582, 0.8044], ["Ge", 0.7953, 0.6837, 0.9025], ["O", 0.2616, 0.5486, 0.7248], ["O", 0.7405, 0.4499, 0.6874], ["Ge", 0.9275, 0.2901, 0.8833], ["O", 0.2753, 0.1326, 0.9614], ["Ge", 0.8582, 0.4975, 0.7475], ["O", 0.4416, 0.7954, 0.858], ["Ge", 0.2775, 0.8964, 0.7045], ["O", 0.0457, 0.3479, 0.6847], ["O", 0.3446, 0.1794, 0.6396], ["O", 0.1337, 0.7998, 0.9623], ["O", 0.9354, 0.3804, 0.9154], ["O", 0.4565, 0.1209, 0.7629], ["Sm", 0.4468, 0.5833, 0.6952], ["Sm", 0.3872, 0.6969, 0.7635], ["O", 0.725, 0.894, 0.8205], ["O", 0.5428, 0.6555, 0.7369], ["O", 0.8156, 0.8, 0.7717], ["O", 0.6429, 0.3092, 0.8107], ["Ge", 0.7003, 0.8018, 0.7458], ["O", 0.481, 0.4853, 0.6407], ["O", 0.6728, 0.6696, 0.687], ["O", 0.9527, 0.7582, 0.6881], ["O", 0.4943, 0.8033, 0.6887], ["O", 0.9821, 0.9571, 0.96], ["Ge", 0.7818, 0.7772, 0.808], ["Ge", 0.5001, 0.8509, 0.9439], ["O", 0.1686, 0.6215, 0.8831], ["Ge", 0.7843, 0.6117, 0.6979], ["O", 0.2478, 0.4011, 0.7772], ["O", 0.812, 0.847, 0.8932], ["O", 0.489, 0.6291, 0.7959], ["Ge", 0.32, 0.7821, 0.8841], ["Ge", 0.4707, 0.2503, 0.8259], ["O", 0.9874, 0.0353, 0.6379], ["O", 0.1608, 0.0946, 0.8408], ["O", 0.9973, 0.1157, 0.7892], ["Ge", 0.6233, 0.2168, 0.7774], ["O", 0.8705, 0.6995, 0.9367], ["Ge", 0.0931, 0.045, 0.8062], ["O", 0.6196, 0.8819, 0.7649], ["Ge", 0.0278, 0.197, 0.6587], ["Ge", 0.5493, 0.1204, 0.6654], ["O", 0.1944, 0.9762, 0.7262], ["Ge", 0.4815, 0.4986, 0.925], ["Sm", 0.1326, 0.4991, 0.8409], ["O", 0.9254, 0.5638, 0.7819], ["O", 0.0322, 0.2696, 0.7435], ["Sm", 0.043, 0.0615, 0.7333], ["O", 0.8934, 0.215, 0.6406], ["O", 0.7105, 0.3363, 0.7506], ["O", 0.1918, 0.3482, 0.9596], ["O", 0.2918, 0.43, 0.8372], ["O", 0.503, 0.9913, 0.9617], ["O", 0.1034, 0.3487, 0.8768], ["O", 0.3812, 0.5652, 0.9116], ["Ge", 0.3509, 0.325, 0.6546], ["O", 0.045, 0.6623, 0.8317], ["O", 0.3382, 0.3528, 0.6901], ["Sm", 0.1971, 0.5557, 0.9292], ["O", 0.854, 0.1811, 0.9605], ["O", 0.3638, 0.3177, 0.9164], ["O", 0.2096, 0.6176, 0.7947], ["O", 0.6881, 0.1473, 0.6859], ["O", 0.6391, 0.2686, 0.6415], ["O", 0.1767, 0.8541, 0.7867], ["Sm", 0.8427, 0.0051, 0.9298], ["Ge", 0.0934, 0.4167, 0.7193], ["O", 0.1873, 0.0723, 0.7738], ["O", 0.7165, 0.6227, 0.8251], ["O", 0.8817, 0.6511, 0.8749], ["O", 0.8302, 0.113, 0.8883], ["O", 0.828, 0.906, 0.7211], ["O", 0.9954, 0.3569, 0.8063], ["O", 0.3618, 0.6763, 0.6382], ["O", 0.8752, 0.7186, 0.6394], ["O", 0.4165, 0.3235, 0.7994], ["O", 0.5013, 0.9791, 0.6391], ["Ge", 0.2173, 0.2223, 0.9402], ["O", 0.7168, 0.3441, 0.96], ["Sm", 0.8124, 0.5018, 0.8374], ["Ge", 0.5014, 0.8251, 0.6528], ["Ge", 0.2832, 0.981, 0.7603], ["O", 0.086, 0.1465, 0.9149], ["O", 0.607, 0.9086, 0.9128], ["O", 0.8122, 0.617, 0.7352], ["Sm", 0.8486, 0.353, 0.6722], ["Ge", 0.0664, 0.2982, 0.7819], ["O", 0.2981, 0.9063, 0.8624], ["Ge", 0.638, 0.9668, 0.7995], ["O", 0.6243, 0.5469, 0.9023], ["O", 0.5336, 0.5115, 0.9601], ["O", 0.9953, 0.5511, 0.6434], ["O", 0.6196, 0.0404, 0.8378]]}, "structure_after_r2scan": {"lattice_angstrom": [[9.567, 5.524, 0.0], [-9.567, 5.524, 0.0], [0.0, 0.0, 46.713]], "sites_fractional": [["Ga", 0.9994, 0.5112, 0.6031], ["Ga", 0.1663, 0.8398, 0.5996], ["Ga", 0.0011, 0.0032, 0.6002], ["Ga", 0.1685, 0.3351, 0.5988], ["Ga", 0.3319, 0.6659, 0.5996], ["Ga", 0.3325, 0.1674, 0.5998], ["Ga", 0.499, 0.5009, 0.6014], ["Ga", 0.6668, 0.8378, 0.5991], ["Ga", 0.5001, 0.0009, 0.5976], ["Ga", 0.6575, 0.3248, 0.6019], ["Ga", 0.8349, 0.6729, 0.6013], ["Ga", 0.8397, 0.1708, 0.6011], ["N", 0.1662, 0.67, 0.5873], ["N", 0.3353, 0.0039, 0.5861], ["N", 0.1673, 0.1684, 0.5858], ["N", 0.3336, 0.5009, 0.5863], ["N", 0.4984, 0.8336, 0.5856], ["N", 0.5, 0.3351, 0.5867], ["N", 0.6649, 0.6683, 0.5878], ["N", 0.8336, 0.0036, 0.5863], ["N", 0.6709, 0.1665, 0.5868], ["N", 0.8266, 0.4978, 0.5888], ["N", 0.9994, 0.838, 0.5854], ["N", 0.0037, 0.3437, 0.5879], ["Ga", 0.1661, 0.6666, 0.5454], ["Ga", 0.333, 0.0005, 0.5446], ["Ga", 0.1666, 0.1663, 0.5446], ["Ga", 0.3338, 0.5, 0.5449], ["Ga", 0.4998, 0.833, 0.5444], ["Ga", 0.5005, 0.3339, 0.5453], ["Ga", 0.6666, 0.6664, 0.5456], ["Ga", 0.8337, 0.0008, 0.5449], ["Ga", 0.6681, 0.1673, 0.545], ["Ga", 0.8322, 0.4995, 0.5462], ["Ga", 0.9997, 0.8341, 0.5447], ["Ga", 0.0006, 0.3356, 0.5456], ["N", 0.0, 0.5, 0.5313], ["N", 0.1667, 0.8333, 0.5313], ["N", 0.0, 0.0, 0.5313], ["N", 0.1667, 0.3333, 0.5313], ["N", 0.3333, 0.6667, 0.5313], ["N", 0.3333, 0.1667, 0.5313], ["N", 0.5, 0.5, 0.5313], ["N", 0.6667, 0.8333, 0.5313], ["N", 0.5, 0.0, 0.5313], ["N", 0.6667, 0.3333, 0.5313], ["N", 0.8333, 0.6667, 0.5313], ["N", 0.8333, 0.1667, 0.5313], ["Ga", 0.0, 0.5, 0.4894], ["Ga", 0.1667, 0.8333, 0.4894], ["Ga", 0.0, 0.0, 0.4894], ["Ga", 0.1667, 0.3333, 0.4894], ["Ga", 0.3333, 0.6667, 0.4894], ["Ga", 0.3333, 0.1667, 0.4894], ["Ga", 0.5, 0.5, 0.4894], ["Ga", 0.6667, 0.8333, 0.4894], ["Ga", 0.5, 0.0, 0.4894], ["Ga", 0.6667, 0.3333, 0.4894], ["Ga", 0.8333, 0.6667, 0.4894], ["Ga", 0.8333, 0.1667, 0.4894], ["N", 0.1667, 0.6667, 0.4757], ["N", 0.3333, 1.0, 0.4757], ["N", 0.1667, 0.1667, 0.4757], ["N", 0.3333, 0.5, 0.4757], ["N", 0.5, 0.8333, 0.4757], ["N", 0.5, 0.3333, 0.4757], ["N", 0.6667, 0.6667, 0.4757], ["N", 0.8333, 1.0, 0.4757], ["N", 0.6667, 0.1667, 0.4757], ["N", 0.8333, 0.5, 0.4757], ["N", 0.0, 0.8333, 0.4757], ["N", 1.0, 0.3333, 0.4757], ["Ga", 0.1667, 0.6667, 0.4338], ["Ga", 0.3333, 1.0, 0.4338], ["Ga", 0.1667, 0.1667, 0.4338], ["Ga", 0.3333, 0.5, 0.4338], ["Ga", 0.5, 0.8333, 0.4338], ["Ga", 0.5, 0.3333, 0.4338], ["Ga", 0.6667, 0.6667, 0.4338], ["Ga", 0.8333, 1.0, 0.4338], ["Ga", 0.6667, 0.1667, 0.4338], ["Ga", 0.8333, 0.5, 0.4338], ["Ga", 0.0, 0.8333, 0.4338], ["Ga", 1.0, 0.3333, 0.4338], ["N", 0.0, 0.5, 0.4201], ["N", 0.1667, 0.8333, 0.4201], ["N", 0.0, 0.0, 0.4201], ["N", 0.1667, 0.3333, 0.4201], ["N", 0.3333, 0.6667, 0.4201], ["N", 0.3333, 0.1667, 0.4201], ["N", 0.5, 0.5, 0.4201], ["N", 0.6667, 0.8333, 0.4201], ["N", 0.5, 0.0, 0.4201], ["N", 0.6667, 0.3333, 0.4201], ["N", 0.8333, 0.6667, 0.4201], ["N", 0.8333, 0.1667, 0.4201], ["Ga", 0.0, 0.5, 0.3782], ["Ga", 0.1667, 0.8333, 0.3782], ["Ga", 0.0, 0.0, 0.3782], ["Ga", 0.1667, 0.3333, 0.3782], ["Ga", 0.3333, 0.6667, 0.3782], ["Ga", 0.3333, 0.1667, 0.3782], ["Ga", 0.5, 0.5, 0.3782], ["Ga", 0.6667, 0.8333, 0.3782], ["Ga", 0.5, 0.0, 0.3782], ["Ga", 0.6667, 0.3333, 0.3782], ["Ga", 0.8333, 0.6667, 0.3782], ["Ga", 0.8333, 0.1667, 0.3782], ["N", 0.1667, 0.6667, 0.3645], ["N", 0.3333, 1.0, 0.3645], ["N", 0.1667, 0.1667, 0.3645], ["N", 0.3333, 0.5, 0.3645], ["N", 0.5, 0.8333, 0.3645], ["N", 0.5, 0.3333, 0.3645], ["N", 0.6667, 0.6667, 0.3645], ["N", 0.8333, 1.0, 0.3645], ["N", 0.6667, 0.1667, 0.3645], ["N", 0.8333, 0.5, 0.3645], ["N", 0.0, 0.8333, 0.3645], ["N", 1.0, 0.3333, 0.3645], ["H", 0.3333, 1.0, 0.3427], ["H", 0.1667, 0.1667, 0.3427], ["H", 0.3333, 0.5, 0.3427], ["H", 0.5, 0.8333, 0.3427], ["H", 0.6667, 0.6667, 0.3427], ["H", 0.6667, 0.1667, 0.3427], ["H", 0.8333, 0.5, 0.3427], ["H", 0.0, 0.8333, 0.3427], ["H", 1.0, 0.3333, 0.3427], ["Ga", 0.0045, 0.5007, 0.0018], ["Ga", 0.1693, 0.83, 0.0013], ["Ga", 0.0007, 0.9958, 0.0007], ["Ga", 0.1678, 0.3311, 0.9999], ["Ga", 0.3393, 0.6668, 0.0004], ["Ga", 0.3274, 0.1591, 0.9998], ["Ga", 0.4981, 0.4977, 0.9987], ["Ga", 0.6644, 0.8325, 0.9998], ["Ga", 0.5001, 0.9964, 0.9998], ["Ga", 0.6648, 0.3298, 0.9997], ["Ga", 0.8333, 0.6653, 0.0027], ["Ga", 0.8329, 0.1636, 0.0016], ["N", 0.171, 0.6643, 0.0143], ["N", 0.3338, 0.9978, 0.014], ["N", 0.1635, 0.1638, 0.0144], ["N", 0.3343, 0.4975, 0.0137], ["N", 0.5011, 0.832, 0.0152], ["N", 0.4975, 0.3294, 0.0123], ["N", 0.6668, 0.665, 0.013], ["N", 0.8345, 0.9975, 0.0136], ["N", 0.6662, 0.1649, 0.0141], ["N", 0.8339, 0.4996, 0.0136], ["N", 0.9996, 0.8298, 0.0145], ["N", 0.0015, 0.3311, 0.0143], ["Ga", 0.168, 0.6666, 0.0558], ["Ga", 0.3341, 0.0002, 0.0555], ["Ga", 0.1663, 0.1667, 0.0557], ["Ga", 0.3334, 0.4998, 0.0553], ["Ga", 0.4999, 0.8334, 0.0559], ["Ga", 0.4993, 0.3327, 0.0548], ["Ga", 0.6659, 0.6666, 0.0554], ["Ga", 0.8334, 0.9996, 0.0555], ["Ga", 0.666, 0.166, 0.0555], ["Ga", 0.8332, 0.4996, 0.0558], ["Ga", 0.0003, 0.8334, 0.0562], ["Ga", 0.0008, 0.3327, 0.0558], ["N", 0.0, 0.5, 0.0693], ["N", 0.1667, 0.8333, 0.0693], ["N", 0.0, 0.0, 0.0693], ["N", 0.1667, 0.3333, 0.0693], ["N", 0.3333, 0.6667, 0.0693], ["N", 0.3333, 0.1667, 0.0693], ["N", 0.5, 0.5, 0.0693], ["N", 0.6667, 0.8333, 0.0693], ["N", 0.5, 0.0, 0.0693], ["N", 0.6667, 0.3333, 0.0693], ["N", 0.8333, 0.6667, 0.0693], ["N", 0.8333, 0.1667, 0.0693], ["Ga", 0.0, 0.5, 0.1112], ["Ga", 0.1667, 0.8333, 0.1112], ["Ga", 0.0, 0.0, 0.1112], ["Ga", 0.1667, 0.3333, 0.1112], ["Ga", 0.3333, 0.6667, 0.1112], ["Ga", 0.3333, 0.1667, 0.1112], ["Ga", 0.5, 0.5, 0.1112], ["Ga", 0.6667, 0.8333, 0.1112], ["Ga", 0.5, 0.0, 0.1112], ["Ga", 0.6667, 0.3333, 0.1112], ["Ga", 0.8333, 0.6667, 0.1112], ["Ga", 0.8333, 0.1667, 0.1112], ["N", 0.1667, 0.6667, 0.1249], ["N", 0.3333, 1.0, 0.1249], ["N", 0.1667, 0.1667, 0.1249], ["N", 0.3333, 0.5, 0.1249], ["N", 0.5, 0.8333, 0.1249], ["N", 0.5, 0.3333, 0.1249], ["N", 0.6667, 0.6667, 0.1249], ["N", 0.8333, 1.0, 0.1249], ["N", 0.6667, 0.1667, 0.1249], ["N", 0.8333, 0.5, 0.1249], ["N", 0.0, 0.8333, 0.1249], ["N", 1.0, 0.3333, 0.1249], ["Ga", 0.1667, 0.6667, 0.1668], ["Ga", 0.3333, 1.0, 0.1668], ["Ga", 0.1667, 0.1667, 0.1668], ["Ga", 0.3333, 0.5, 0.1668], ["Ga", 0.5, 0.8333, 0.1668], ["Ga", 0.5, 0.3333, 0.1668], ["Ga", 0.6667, 0.6667, 0.1668], ["Ga", 0.8333, 1.0, 0.1668], ["Ga", 0.6667, 0.1667, 0.1668], ["Ga", 0.8333, 0.5, 0.1668], ["Ga", 0.0, 0.8333, 0.1668], ["Ga", 1.0, 0.3333, 0.1668], ["N", 0.0, 0.5, 0.1805], ["N", 0.1667, 0.8333, 0.1805], ["N", 0.0, 0.0, 0.1805], ["N", 0.1667, 0.3333, 0.1805], ["N", 0.3333, 0.6667, 0.1805], ["N", 0.3333, 0.1667, 0.1805], ["N", 0.5, 0.5, 0.1805], ["N", 0.6667, 0.8333, 0.1805], ["N", 0.5, 0.0, 0.1805], ["N", 0.6667, 0.3333, 0.1805], ["N", 0.8333, 0.6667, 0.1805], ["N", 0.8333, 0.1667, 0.1805], ["Ga", 0.0, 0.5, 0.2224], ["Ga", 0.1667, 0.8333, 0.2224], ["Ga", 0.0, 0.0, 0.2224], ["Ga", 0.1667, 0.3333, 0.2224], ["Ga", 0.3333, 0.6667, 0.2224], ["Ga", 0.3333, 0.1667, 0.2224], ["Ga", 0.5, 0.5, 0.2224], ["Ga", 0.6667, 0.8333, 0.2224], ["Ga", 0.5, 0.0, 0.2224], ["Ga", 0.6667, 0.3333, 0.2224], ["Ga", 0.8333, 0.6667, 0.2224], ["Ga", 0.8333, 0.1667, 0.2224], ["N", 0.1667, 0.6667, 0.2361], ["N", 0.3333, 1.0, 0.2361], ["N", 0.1667, 0.1667, 0.2361], ["N", 0.3333, 0.5, 0.2361], ["N", 0.5, 0.8333, 0.2361], ["N", 0.5, 0.3333, 0.2361], ["N", 0.6667, 0.6667, 0.2361], ["N", 0.8333, 1.0, 0.2361], ["N", 0.6667, 0.1667, 0.2361], ["N", 0.8333, 0.5, 0.2361], ["N", 0.0, 0.8333, 0.2361], ["N", 1.0, 0.3333, 0.2361], ["H", 0.3333, 1.0, 0.2579], ["H", 0.1667, 0.1667, 0.2579], ["H", 0.3333, 0.5, 0.2579], ["H", 0.5, 0.8333, 0.2579], ["H", 0.6667, 0.6667, 0.2579], ["H", 0.6667, 0.1667, 0.2579], ["H", 0.8333, 0.5, 0.2579], ["H", 0.0, 0.8333, 0.2579], ["H", 1.0, 0.3333, 0.2579], ["O", 0.9462, 0.4732, 0.7184], ["Ge", 0.04, 0.8497, 0.9438], ["O", 0.3282, 0.7879, 0.9204], ["Sm", 0.6509, 0.8745, 0.8675], ["O", 0.3608, 0.6727, 0.9612], ["O", 0.9961, 0.0997, 0.6894], ["O", 0.377, 0.0712, 0.8209], ["O", 0.3795, 0.0469, 0.6859], ["O", 0.9985, 0.4742, 0.9626], ["O", 0.9688, 0.8959, 0.8175], ["Ge", 0.028, 0.7203, 0.6575], ["O", 0.4348, 0.8785, 0.801], ["O", 0.0954, 0.8874, 0.9092], ["O", 0.1635, 0.7418, 0.6854], ["O", 0.8506, 0.3584, 0.8571], ["O", 0.1831, 0.3164, 0.6394], ["Sm", 0.8311, 0.8773, 0.6707], ["O", 0.1568, 0.858, 0.6376], ["O", 0.6566, 0.8577, 0.6388], ["O", 0.7039, 0.1357, 0.784], ["O", 0.3186, 0.8606, 0.7391], ["Ge", 0.0675, 0.6788, 0.7964], ["Sm", 0.2452, 0.2906, 0.8753], ["O", 0.6539, 0.8496, 0.9614], ["Ge", 0.8393, 0.33, 0.95], ["O", 0.4923, 0.3364, 0.8562], ["Sm", 0.0285, 0.8361, 0.8635], ["Ge", 0.4161, 0.9437, 0.8354], ["Ge", 0.3573, 0.4624, 0.8068], ["Ge", 0.7886, 0.6742, 0.9099], ["O", 0.2417, 0.5537, 0.7248], ["O", 0.7036, 0.4371, 0.6836], ["Ge", 0.891, 0.2707, 0.8825], ["O", 0.269, 0.1152, 0.9627], ["Ge", 0.8399, 0.4951, 0.7444], ["O", 0.4143, 0.7877, 0.8583], ["Ge", 0.2652, 0.8927, 0.7045], ["O", 0.0453, 0.3547, 0.6829], ["O", 0.3384, 0.1736, 0.6392], ["O", 0.1303, 0.7904, 0.9637], ["O", 0.8833, 0.3549, 0.9143], ["O", 0.4418, 0.12, 0.763], ["Sm", 0.4231, 0.5789, 0.6942], ["Sm", 0.3682, 0.6938, 0.7653], ["O", 0.7326, 0.919, 0.8189], ["O", 0.5238, 0.6485, 0.7375], ["O", 0.7787, 0.7527, 0.7751], ["O", 0.6217, 0.3202, 0.8066], ["Ge", 0.6841, 0.7855, 0.7483], ["O", 0.4733, 0.4785, 0.6404], ["O", 0.6529, 0.6674, 0.6859], ["O", 0.9332, 0.7405, 0.6882], ["O", 0.4826, 0.8104, 0.6886], ["O", 0.9866, 0.9642, 0.9611], ["Ge", 0.7841, 0.7949, 0.8105], ["Ge", 0.4901, 0.8391, 0.9438], ["O", 0.14, 0.6259, 0.8842], ["Ge", 0.7574, 0.5994, 0.6953], ["O", 0.2345, 0.4229, 0.778], ["O", 0.8165, 0.8357, 0.8962], ["O", 0.4842, 0.6292, 0.7997], ["Ge", 0.2957, 0.7832, 0.8843], ["Ge", 0.4532, 0.2501, 0.8236], ["O", 0.9895, 0.0377, 0.6382], ["O", 0.1609, 0.1186, 0.841], ["O", 0.0021, 0.1298, 0.7871], ["Ge", 0.6114, 0.2193, 0.7755], ["O", 0.8602, 0.6986, 0.9449], ["Ge", 0.1005, 0.0665, 0.8063], ["O", 0.6115, 0.8772, 0.7664], ["Ge", 0.0226, 0.1987, 0.6581], ["Ge", 0.5291, 0.1149, 0.6642], ["O", 0.1801, 0.9703, 0.726], ["Ge", 0.4668, 0.4789, 0.9259], ["Sm", 0.093, 0.4959, 0.8415], ["O", 0.922, 0.5659, 0.7763], ["O", 0.0181, 0.2805, 0.7427], ["Sm", 0.0345, 0.0667, 0.7345], ["O", 0.8847, 0.2095, 0.64], ["O", 0.7014, 0.3271, 0.7473], ["O", 0.1878, 0.333, 0.9602], ["O", 0.2685, 0.439, 0.839], ["O", 0.4937, 0.9807, 0.9614], ["O", 0.0739, 0.349, 0.8805], ["O", 0.3511, 0.5169, 0.908], ["Ge", 0.3441, 0.3185, 0.6546], ["O", 0.9936, 0.6521, 0.8312], ["O", 0.3236, 0.3401, 0.6899], ["Sm", 0.1756, 0.5384, 0.9269], ["O", 0.839, 0.1763, 0.9614], ["O", 0.3684, 0.2959, 0.9189], ["O", 0.1906, 0.6267, 0.7996], ["O", 0.6658, 0.1332, 0.6844], ["O", 0.6247, 0.2593, 0.6398], ["O", 0.1632, 0.8524, 0.7867], ["Sm", 0.8346, 0.0024, 0.9298], ["Ge", 0.0766, 0.422, 0.7175], ["O", 0.1845, 0.0756, 0.7736], ["O", 0.7365, 0.6885, 0.8402], ["O", 0.8734, 0.6256, 0.885], ["O", 0.814, 0.0922, 0.8857], ["O", 0.8176, 0.894, 0.7249], ["O", 0.9681, 0.3528, 0.8048], ["O", 0.3577, 0.6721, 0.6385], ["O", 0.8679, 0.7192, 0.6389], ["O", 0.3709, 0.3121, 0.8012], ["O", 0.4828, 0.9734, 0.6381], ["Ge", 0.2131, 0.2058, 0.9411], ["O", 0.6949, 0.3376, 0.9608], ["Sm", 0.7388, 0.4804, 0.8496], ["Ge", 0.4924, 0.8269, 0.6526], ["Ge", 0.2697, 0.9765, 0.7602], ["O", 0.0873, 0.1473, 0.9145], ["O", 0.5947, 0.8857, 0.9126], ["O", 0.7753, 0.6003, 0.7328], ["Sm", 0.8313, 0.3461, 0.672], ["Ge", 0.0517, 0.3086, 0.7808], ["O", 0.2747, 0.9045, 0.8621], ["Ge", 0.6252, 0.9709, 0.7996], ["O", 0.616, 0.5431, 0.904], ["O", 0.5259, 0.516, 0.9604], ["O", 0.9862, 0.5491, 0.6427], ["O", 0.6011, 0.0306, 0.839]]}, "definitions": "The barrier for holes is the channel's valence edge less the insulator's, and that for electrons is the insulator's conduction edge less the channel's. By our own rule, the glass's valence edge passes over one filled level for every 20 anions, which in oxides usually puts it 0.2 to 0.7 eV under the highest, and with nitrogen can put it further. Its conduction edge passes over up to as many empty levels that are spread over fewer than ten atoms.", "run_times": ["r²SCAN and HSE06 on the channel's crystal in our DFT code (4 atoms): 11 s on 16 vCPUs (Intel Xeon).", "melt, quench and vibrations of the glass with PET-MAD, 6 runs (114 atoms): 2,715 to 2,934 s each on 4 vCPUs (AMD EPYC).", "r²SCAN relaxation of the glass in our DFT code, 6 runs (114 atoms): 329 to 1,053 s each on 16 vCPUs (Intel Xeon).", "levels of the glass in our DFT code, once with HSE06 and twice with dielectric-dependent PBE0, 6 runs (114 atoms): 584 to 788 s each on 16 vCPUs (Intel Xeon).", "melt and quench of the insulator on the channel with PET-MAD, 10 runs (291 atoms): 1,338 to 1,993 s each on 16 vCPUs (AMD EPYC).", "r²SCAN relaxation of the stack in our DFT code, 10 runs (381 atoms): 588 to 1,429 s each on 16 vCPUs (Intel Xeon)."]}